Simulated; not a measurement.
{"step": "Ir(MeCp)* → Ir* + (MeCp)*", "abbreviations": {"MeCp": "methylcyclopentadienyl, C6H7"}, "face": "Ir(111)", "about": "Part of a network of reactions for the thermal atomic layer deposition of Ir on itself. The slab was cut from the crystal at rev-vdW-DF2's lattice (a = 3.859 Å), and is 11.1 Å thick, with its lowest 67% of atoms held. In rev-vdW-DF2's tests of this slab with Cl, CO and an adatom, a finer k-mesh than the energies' moved an energy of adsorption by up to 0.02 eV (1.0%), a wider cell (where the site was the same) by 0.05 eV (2.3%), and more held layers by 0.06 eV (2.9%), where the percentages are of those energies' mean size.", "method": "Plane-wave PAW DFT in our DFT code. rev-vdW-DF2 made the structures and vibrations, from starts that learned potentials proposed, and r²SCAN+rVV10, optB88-vdW and RPBE are single points on those structures. optB88-vdW is close kin to rev-vdW-DF2, so their agreement shows little, and RPBE has no dispersion, so it binds large fragments too weakly. A star marks what is adsorbed. Each fragment is alone in its cell on a clean face, where a film that grows is crowded and rough. Energies are electronic, with no zero-point energy unless they say so. The slab is Ir96, with its lowest 64 atoms held, in a cell of 1.03 nm² by 30 Å, with a dipole correction. Its k-mesh is 2×2 shifted for structures and 3×3 shifted for energies, which are extrapolated from a Gaussian smearing of 0.2 eV. Each energy had a search for lower electronic states. rev-vdW-DF2's also tested for a magnet, and the other methods have spin only where it found one. Wavenumbers are with the slab held still, so by the reduced mass the stretch of a bond to one of its atoms is too low, by up to about half where that atom is much the lighter. Reactants and products are each at their lowest found, and apart, from runs that aren't among those timed here. Atoms count as bonded within 1.22 times the sum of their covalent radii plus 0.1 Å, and hollows of different stacking aren't told apart.", "search": "The learned potential PET-MAD began 32 scans, and refined the lowest, which it also tried at 24 other places. DFT tried 2 of the lowest paths, and a lower one may exist. Moves between sites and conformers are taken to be faster than the step. One calculator jumped between all these structures, which is the likely cause of any warning on its trajectory's energy.", "known_errors": ["Against 15 barriers of small molecules on Ru, Rh, Ir and NiAl, derived from measurements (three are those of functionals that match molecular beams, one of them RPBE), the mean absolute error was 0.41 eV (46% of the mean size) in rev-vdW-DF2, 0.50 (55%) in r²SCAN+rVV10, 0.35 (39%) in optB88-vdW and 0.16 (18%) in RPBE. On average rev-vdW-DF2 put the 7 from the gas 0.56 eV (77%) too low, the 5 splittings on the surface 0.29 eV (31%) too low and the 3 recombinations 0.28 eV (22%) too high. In rev-vdW-DF2, 29 differences between them of over 0.2 eV (0.87 on average) were 58% off, and 86% had the right sign. So rev-vdW-DF2 missed our pass mark (0.2 eV and 25%, with differences under 50% off and 85% right in sign). RPBE met it. Trends between faces are barely tested. No measured case had a halogen, a precursor or a large ligand, or was on Mo or a silicide.", "In all 26 whole reactions that were checked against tabulated enthalpies (of metal halides, carbonyls and RuO₄), all four methods put the way from the gaseous precursor to the film too far uphill, by a mean 1.6 to 1.9 eV a molecule (47% to 57% of the mean size). Their spread doesn't show this error, and how it's shared among the steps is unknown.", "A random 162 steps were searched again on PET-MAD alone, about three times as hard and from another seed. In rev-vdW-DF2 its top was over 0.1 eV lower (about 14% of a typical barrier) in 24, and that much higher in 11. Only 10 of the lower ones were converged saddles that lead to the products, and those were at most 0.5 eV lower.", "As a test of the program alone, VASP made r²SCAN+rVV10 single points on the same structures for 1099 steps of smaller fragments without spin. Its barriers differed from our DFT code's by a mean 0.004 eV (0.6% of their mean size), and by at most 0.03."], "outcome": "The top is a saddle that was converged on DFT's forces, with a negative curvature along its mode. DFT relaxations from its two sides gave the structures before and after it. Those could stop at 0.05 eV/Å, so either may be a shelf and no true minimum. It's the highest point of a path of several stages, not all of which DFT followed.", "top_above_the_reactants_eV": {"rev-vdW-DF2": 1.25, "r²SCAN+rVV10": 1.3, "optB88-vdW": 1.34, "RPBE": 2.04, "range": "0.79 eV, 53% of their mean size (0.09 eV without RPBE)"}, "reaction_energy_eV": {"rev-vdW-DF2": 0.68, "r²SCAN+rVV10": 0.68, "optB88-vdW": 0.75, "RPBE": 1.44, "range": "0.76 eV, 86% of their mean size (0.07 eV without RPBE)", "signs": "agree"}, "rates": {"about": "By transition-state theory, at kT/h over the highest in free energy of the top and the two sides, with no tunnelling, diffusion or count of equivalent paths. Where two fragments meet, a constant is per site, and is to be multiplied by both coverages. The adsorbate's atoms vibrate harmonically on a rigid slab, with imaginary modes and those under 50 cm⁻¹ raised to that, which understates the entropy of what is loosely bound.", "°C": [200, 300, 400], "forward": {"rev-vdW-DF2_zero_point_change_to_the_top_eV": -0.08, "rev-vdW-DF2_prefactor_over_the_top_at_300_°C_per_s": "4.5e+10", "log10_rate_constant_per_s": {"rev-vdW-DF2": [-1.8, 0.4, 1.9], "r²SCAN+rVV10": [-2.3, -0.1, 1.5], "optB88-vdW": [-2.7, -0.4, 1.2], "RPBE": [-10.2, -6.6, -4.0], "range": [8.4, 7.0, 5.9], "range_without_RPBE": [0.9, 0.8, 0.7]}}, "backward": {"rev-vdW-DF2_zero_point_change_to_the_top_eV": -0.06, "rev-vdW-DF2_prefactor_over_the_top_at_300_°C_per_s": "2.5e+12", "log10_rate_constant_per_s": {"rev-vdW-DF2": [6.9, 7.9, 8.6], "r²SCAN+rVV10": [6.5, 7.5, 8.3], "optB88-vdW": [6.8, 7.8, 8.5], "RPBE": [6.7, 7.7, 8.4], "range": [0.4, 0.4, 0.3], "range_without_RPBE": [0.4, 0.4, 0.3]}}}, "in_rev-vdW-DF2": {"apart": {"Ir(MeCp)*": "Ir to 3 Ir", "Ir*": "Ir to 3 Ir", "(MeCp)*": "C to 1 Ir (×5)"}, "along_the_path": {"before": {"eV_against_the_top_on_the_structures_mesh": -0.43, "parting_Ir1–C11_Å": 2.03, "bonded": "Ir to 3 Ir; C to 1 Ir (×4)"}, "top": {"eV_against_the_top_on_the_structures_mesh": 0.0, "parting_Ir1–C11_Å": 2.42, "bonded": "Ir to 3 Ir; C to 1 Ir (×5)"}, "after": {"eV_against_the_top_on_the_structures_mesh": -0.14, "parting_Ir1–C11_Å": 3.08, "bonded": "Ir to 3 Ir; C to 1 Ir (×5)"}}, "at_the_top": {"bonds_to_the_slab_Å": {"Ir1–Ir(s)": [2.46, 2.47, 2.6], "C6–Ir(s)": [2.14], "C7–Ir(s)": [2.2], "C9–Ir(s)": [2.19], "C11–Ir(s)": [2.25], "C13–Ir(s)": [2.15]}, "own_bonds_Å": {"C2–C6": 1.52, "C6–C7": 1.5, "C7–C9": 1.44, "Ir1–C11": 2.42, "C9–C11": 1.5, "Ir1–H12": 1.97, "C11–H12": 1.16, "C6–C13": 1.51, "C11–C13": 1.46}, "bader_charge_e": -0.2, "bader_charges_e": {"Ir1": -0.03, "C2": 0.03, "C6": -0.05, "C7": -0.09, "C9": -0.07, "C11": -0.14, "C13": -0.08}, "work_function_eV": {"clean": 5.75, "with_it": 4.5}, "d_band_centre_of_the_bonded_atoms_when_clean_eV": -2.13, "largest_move_of_a_slab_atom_Å": 0.21, "wavenumbers_cm-1": "42i 92 113 120 161 188 217 253 304 333 365 438 569 575 681 716 806 820 847 887 891 927 934 1013 1021 1085 1112 1162 1210 1225 1302 1324 1349 1422 1426 2314 2900 2978 3009 3059 3063 3093", "structure_Å": "Ir1 0.00 0.00 1.94; C2 5.63 -1.83 3.14; H3 5.70 -2.92 3.00; H4 6.65 -1.41 3.02; H5 5.29 -1.63 4.17; C6 4.67 -1.21 2.14; C7 4.53 0.28 2.19; H8 5.34 0.90 2.58; C9 3.15 0.66 2.25; H10 2.78 1.58 2.68; C11 2.32 -0.60 2.27; H12 1.46 -0.73 3.03; C13 3.25 -1.72 2.18; H14 3.03 -2.69 2.62; Ir(s) 1.09 1.01 -0.04; Ir(s) -0.30 -1.54 0.04; Ir(s) -1.64 0.92 0.14; Ir(s) 5.21 -1.48 0.09; Ir(s) 3.85 0.94 0.20; Ir(s) 2.44 -1.48 0.20"}}, "run_times": ["a search for a fragment's poses with the learned potential PET-MAD (110 atoms): 206 s on 16 vCPUs (AMD EPYC).", "a search for a step's saddles with the learned potential PET-MAD (110 atoms): 2,012 s on 16 vCPUs (AMD EPYC).", "rev-vdW-DF2 search for a saddle and its ends in our DFT code, with the learned potential PET-MAD choosing the steps (110 atoms): 1,376 s on 16 vCPUs (AMD EPYC).", "rev-vdW-DF2 relaxation of a slab in our DFT code (96 atoms): 58 s on 16 vCPUs (AMD EPYC).", "rev-vdW-DF2 single point on a slab in our DFT code, with a search for lower electronic states, 3 runs (96 to 110 atoms): 37 to 482 s each on 16 vCPUs (AMD EPYC).", "r²SCAN+rVV10 single point on a slab in our DFT code, with a search for lower electronic states, 2 runs (96 to 110 atoms): 242 to 276 s each on 16 vCPUs (AMD EPYC).", "optB88-vdW single point on a slab in our DFT code, with a search for lower electronic states, 2 runs (96 to 110 atoms): 70 to 83 s each on 16 vCPUs (AMD EPYC).", "RPBE single point on a slab in our DFT code, with a search for lower electronic states, 2 runs (96 to 110 atoms): 52 to 62 s each on 16 vCPUs (AMD EPYC).", "rev-vdW-DF2 force constants of an adsorbate by finite differences in our DFT code, 3 runs (110 atoms): 656 to 781 s each on 16 vCPUs (AMD EPYC)."]}